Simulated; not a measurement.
{"formula": "V2CS2", "space_group": "R-3m", "property": "band gap", "method": {"name": "HSE06, without phonons or spin–orbit coupling", "program": "dft", "known_error": "In our tests HSE06 closed several narrow gaps, of up to 0.3 eV, and an optical one of 0.75 eV. A zero can also be false where the real crystal has a lower symmetry."}, "notes": ["The calculation keeps the crystal's symmetry, so it could miss a gap that needs orbitals or charges to order, or atoms to pair."], "values": {"band_gap_eV": 0.0}, "structure": {"cell": {"a": 3.053, "c": 25.429}, "sites": [["V", "6c", 0, 0, 0.376], ["C", "3a", 0, 0, 0], ["S", "6c", 0, 0, 0.2293]], "relaxed_in": "r²SCAN+rVV10", "starting_structure": "a calculated one from the Alexandria database"}, "ground_state": {"method": "r²SCAN+rVV10", "program": "dft", "energy_above_hull_meV_per_atom": 187, "band_gap_eV": 0.0, "magnetic_order": "none"}, "run_times": {"this_property": ["HSE06 single point with band energies (5 atoms, 432 k-points, bands at 8 k-points): 14 s on 16 vCPUs (Intel Xeon).", "HSE06 single point (5 atoms, 432 k-points): 6 s on 16 vCPUs (AMD EPYC).", "Together these used 5.3 vCPU-minutes."]}}